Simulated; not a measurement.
{"formula": "Tl3Y2AcTe6", "space_group": "C2/m", "property": "Bader charges", "method": {"name": "r²SCAN+rVV10, with Bader's analysis of the density", "program": "our DFT code", "known_error": "In our tests on over 100 crystals, our DFT code's and VASP's mean charges of an element differed by 0.01 e in the median, and by about 0.3 e at most, in perchlorates, where our DFT code's match a calculation with all the electrons."}, "notes": ["A Bader charge is not an oxidation state: in a salt it's usually smaller, and in an alloy it also counts how the atoms share the space.", "Our own script averages the atoms' charges, and gives any maximum of the density on a bond between two like atoms of a non-metal or metalloid to those atoms.", "The values leave out spin–orbit coupling.", "The remaining notes are on the crystal's structure and ground state.", "Without spin–orbit coupling, a narrow gap in r²SCAN+rVV10 of a compound of Sb, Te, Hg or Tl can be too wide as well as too narrow.", "With spin–orbit coupling a gap in r²SCAN+rVV10 is usually too narrow, so it needn't be nearer the real one than the gap without."], "values": {"mean_charges_e": {"Tl": 0.49, "Y": 1.86, "Ac": 1.89, "Te": -1.18}, "mean_basin_volumes_Å3": {"Tl": 32.6, "Y": 16.9, "Ac": 27.1, "Te": 45.5}}, "structure": {"cell": {"a": 7.872, "b": 13.607, "c": 8.474, "beta": 108.01}, "sites": [["Tl", "2a", 0, 0, 0], ["Tl", "4g", 0, 0.3395, 0], ["Y", "4h", 0, 0.1675, 0.5], ["Ac", "2d", 0, 0.5, 0.5], ["Te", "4i", 0.2196, 0, 0.717], ["Te", "8j", 0.2507, 0.3238, 0.723]], "relaxed_in": "r²SCAN+rVV10", "starting_structure": "a calculated one from the Alexandria database"}, "ground_state": {"method": "r²SCAN+rVV10", "program": "our DFT code", "energy_above_hull_meV_per_atom": 18, "magnetic_order": "none"}, "run_times": {"this_property": ["Our DFT code, r²SCAN+rVV10 single point with Bader charges (12 atoms, 100 k-points): 24 s on 16 vCPUs (Intel Xeon)."]}}